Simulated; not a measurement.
{"formula": "Sr2FeO3I", "space_group": "P4/nmm", "property": "band gap", "method": {"name": "HSE06, without phonons or spin–orbit coupling, but for the values that name the coupling", "program": "dft", "known_error": "In our tests on 44 magnetic insulators of 3d metals, HSE06 missed the measured gap, mostly an edge of absorption, by 0.7 eV on average, and was usually too wide."}, "notes": ["Whether the gap is direct is judged in the zone of the magnetic cell, which is twice as large as the crystal's primitive cell and folds its bands.", "Excitations within a partly filled d shell can absorb light far below this gap.", "That is with the moments along c, and is only an estimate, since a magnet's band edges may be other states in the two methods.", "The remaining notes are on the crystal's structure and ground state.", "r²SCAN+U+rVV10 can choose the wrong magnetic order, or give one to a crystal that really has none."], "caution": "The crystal's structure or ground state is in some doubt; see the notes after the results.", "values": {"band_gap_eV": 3.34, "gap_type": "indirect, but nearly direct", "least_direct_gap_eV": 3.35, "band_gap_with_spin_orbit_eV": 3.01, "sizes_of_the_largest_moments_within_atomic_spheres_μB": {"Fe": 3.81, "O": 0.2}}, "structure": {"origin_choice": 2, "cell": {"a": 3.956, "c": 16.45}, "sites": [["Sr", "2c", 0.25, 0.25, 0.0833], ["Sr", "2c", 0.25, 0.25, 0.2961], ["Fe", "2c", 0.25, 0.25, 0.8208], ["O", "2c", 0.25, 0.25, 0.9357], ["O", "4f", 0.75, 0.25, 0.1986], ["I", "2c", 0.25, 0.25, 0.5973]], "relaxed_in": "r²SCAN+U+rVV10 (U = 2.5 eV on Fe)", "starting_structure": "a calculated one from the Open Quantum Materials Database"}, "ground_state": {"method": "r²SCAN+U+rVV10", "program": "dft", "energy_above_hull_meV_per_atom": 0, "band_gap_eV": 2.58, "band_gap_with_spin_orbit_eV": 2.25, "magnetic_order": "antiferromagnetic"}, "notes_on_the_results": {"notes": ["The gap with spin–orbit coupling is HSE06's, less the 0.33 eV that the coupling takes from the gap in r²SCAN+U+rVV10 on this structure.", "The remaining notes are on the crystal's structure and ground state.", "The ground state's band edges weren't searched for again with spin–orbit coupling, so its gap with that may be too wide."]}, "run_times": {"this_property": ["HSE06 single point with band energies (28 atoms, 16 k-points, bands at 6 k-points, spin-polarised): 1.7 min on 16 vCPUs (Intel Xeon)."]}}